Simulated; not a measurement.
{"formula": "ScGe", "space_group": "Cmcm", "property": "electric field gradients and quadrupole couplings", "method": {"name": "r²SCAN", "program": "dft", "known_error": "In our tests on 74 crystals, 83 quadrupole couplings of various elements lay typically 10% from the measured ones, and within 25% four times in five, though small ones can be far off."}, "notes": ["The gradients are for atoms at rest. Vzz is the tensor's principal value of largest size. A coupling is the size of eQVzz/h, for the isotope's tabulated quadrupole moment Q (Stone, IAEA, INDC(NDS)-0833, 2021)."], "caution": "Some of these results are doubtful; see the notes after them.", "values": {"sites": {"Sc": {"Vzz_1e21_V_per_m2": -0.44, "asymmetry": 0.01, "Vzz_axis": "along c", "isotope": "45Sc", "quadrupole_coupling_size_MHz": 2.36, "highest_NQR_line_MHz": 0.505}, "Ge": {"Vzz_1e21_V_per_m2": -8.62, "asymmetry": 0.06, "isotope": "73Ge", "quadrupole_coupling_size_MHz": 40.9, "highest_NQR_line_MHz": 6.81}}}, "structure": {"cell": {"a": 4.013, "b": 10.085, "c": 3.767}, "sites": [["Sc", "4c", 0, 0.1364, 0.25], ["Ge", "4c", 0, 0.4102, 0.25]], "relaxed_in": "r²SCAN", "starting_structure": "a calculated one from the Materials Project"}, "ground_state": {"method": "r²SCAN", "program": "dft", "energy_above_hull_meV_per_atom": 0, "magnetic_order": "none"}, "notes_on_the_results": {"notes": ["At Ge, a coarser mesh of k-points may change the gradient by up to a quarter, or by 0.04 × 10²¹ V/m² where it is small."]}, "run_times": {"this_property": ["r²SCAN single point with electric field gradients, 2 runs (4 atoms): 8 s (4,800 k-points) and 33 s (12,800 k-points) on 16 vCPUs (AMD EPYC)."]}}